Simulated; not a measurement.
{"material": "Ta₂C on H-terminated diamond(110)", "family": "contacts to diamond", "design": {"semiconductor": "diamond", "face": "(110)", "contact": "Ta2C", "termination": "H"}, "name": "Ta₂C on H-terminated diamond(110)", "semiconductor": "diamond", "semiconductor_face": "(110)", "contact": "Ta2C", "contact_structure": "relaxed from COD 8101059", "contact_space_group": "P-3m1", "spin": "none, so any magnetic order is left out", "terminating_element": "H", "segregated_element": null, "method": "Periodic cells of alternating semiconductor and contact, each with two interfaces and its own orientation of the contact, which takes the strain. The learned potential PET-MAD chose each cell's endings and arrangement. Our DFT code then relaxed all but the semiconductor's middle in r²SCAN (PAW, 480 eV). A barrier joins r²SCAN's Fermi level to the bulk's HSE06 band edges through the electrostatic potential in that middle, with spin–orbit coupling in the valence edge. It and the interface energy are means of the cell's two interfaces. The interface energy is against the bulk semiconductor and the strained contact, whose strain energy is the learned potential's, at the chemical potentials given, which are in the middle of any range that is left free, and against the pure element for any added atoms. That with no reservoir has each cell at the potentials that favour it least, of those that the two crystals allow. A relaxation has settled once its forces are under 0.12 eV/Å and the next step promises under 0.03 eV, or once they are under 0.35 eV/Å and two steps have gained under 0.03 eV.", "check_against_measurements": {"summary": "This method failed its comparison with measurements on such contacts. Against published hole barriers of 38 contacts on bare or terminated diamond, it was 0.62 eV off (root mean square), and 0.31 eV too high on average. The difference between two contacts or terminations was 0.66 eV off, which ties with the 0.67 eV of predicting none. Compounds and interface energies are unchecked. That comparison came before terminated faces were made to keep their order, and a rerun of most of those cases was no better. The calculated gap is 5.30 eV, against a measured 5.47 (as quoted by Baumann and Nemanich, Journal of Applied Physics 83, 2072, 1998). So these values are this method's, and aren't known to be a real contact's.", "properties": {}}, "notes": ["with one cell, the barrier is that of the arrangement found, and another search could give a different one", "every interface is clean and at 0 K; the search lets the outer 3 to 4 Å of each crystal mix, which for a reactive metal can take up most or all of the contact, as that may be only 11 Å thick", "the search is short and can miss the lowest arrangement, and the barriers have no image lowering or band bending", "the k-mesh is shifted to leave out the zone's centre, so states at a band's very edge aren't sampled; a negative barrier means that the Fermi level lies in the band, and its size is rough", "VASP supplied the band edges' small steps from the k-mesh to the true extrema, and the spin–orbit shift", "each face has one terminating atom for each of its outer atoms, and the search favoured arrangements that keep that layer on it under the contact"], "caution": "Some of these results are doubtful; see the notes after them.", "electron_barrier_eV": 4.87, "hole_barrier_eV": 0.43, "hse06_band_gap_eV": 5.3, "interface_energy_J_per_m2": 1.73, "interface_energy_with_no_reservoir_J_per_m2": 1.73, "values_are": "means over the cells", "cells_without_a_result": 0, "barrier_standard_error_eV": 0.14, "barrier_standard_error_is": "from the 0.14 eV by which such a contact's cells usually scatter", "chemical_potentials_against_the_elements_eV": {"C": 0.0, "Ta": -1.1}, "cells": [{"contact_face": "(01-11)", "contact_strains_percent": [6.3, -3.7], "area_angstrom2": 35.9, "formula": "C140H16Ta24", "electron_barrier_eV": 4.87, "hole_barrier_eV": 0.43, "interface_energy_J_per_m2": 1.73, "k_mesh": [6, 6, 1], "largest_force_eV_per_angstrom": 0.186, "relaxation_settled": true, "thickest_mixed_layer_angstrom": 0.0, "contact_atoms": 36, "contact_atoms_over_3.6_angstrom_from_the_semiconductors": 36, "structure_from_the_learned_potential": {"lattice_angstrom": [[5.035, 3.561, 0.0], [-5.035, 3.561, 0.0], [1.445, -1.607, 38.653]], "species": ["Ta", "Ta", "C", "C", "Ta", "Ta", "Ta", "Ta", "Ta", "Ta", "C", "C", "H", "H", "H", "H", "H", "H", "H", "H", "C", "C", "C", "C", "C", "C", "C", "C", "C", "C", "C", "C", "C", "C", "C", "C", "C", "C", "C", "C", "C", "C", "C", "C", "C", "C", "C", "C", "C", "C", "C", "C", "C", "C", "C", "C", "C", "C", "C", "C", "C", "C", "C", "C", "C", "C", "C", "C", "C", "C", "C", "C", "C", "C", "C", "C", "C", "C", "C", "C", "C", "C", "C", "C", "C", "C", "C", "C", "C", "C", "C", "C", "C", "C", "C", "C", "C", "C", "C", "C", "C", "C", "C", "C", "C", "C", "C", "C", "C", "C", "C", "C", "C", "C", "C", "C", "C", "C", "C", "C", "C", "C", "C", "C", "C", "C", "C", "C", "C", "C", "C", "C", "C", "C", "C", "C", "C", "C", "C", "C", "C", "C", "C", "C", "C", "C", "C", "C", "H", "H", "H", "H", "H", "H", "H", "H", "C", "C", "Ta", "Ta", "Ta", "Ta", "Ta", "Ta", "C", "C", "Ta", "Ta", "Ta", "Ta", "C", "C", "Ta", "Ta", "Ta", "Ta", "C", "C", "Ta", "Ta"], "cartesian_positions_angstrom": [[-1.048, 4.806, -15.92], [-3.566, 3.026, -15.92], [-1.396, 2.647, -15.794], [1.122, 4.427, -15.794], [0.769, 2.281, -15.727], [3.289, 4.062, -15.725], [1.07, 4.476, -13.682], [-1.449, 2.696, -13.679], [0.279, 0.283, -13.485], [2.796, 2.059, -13.482], [0.673, 2.372, -13.4], [3.19, 4.15, -13.397], [-1.259, 1.207, -10.318], [-2.518, 3.252, -10.322], [-1.262, 4.766, -10.322], [1.262, 1.217, -10.321], [0.001, 6.813, -10.327], [1.258, 4.77, -10.322], [0.002, 3.25, -10.32], [2.52, 3.255, -10.318], [-1.259, 5.366, -9.406], [-1.26, 1.804, -9.402], [-2.518, 2.66, -9.402], [-0.001, 6.22, -9.406], [1.258, 5.366, -9.404], [1.258, 1.809, -9.402], [2.518, 2.657, -9.402], [-0.002, 2.659, -9.402], [-1.258, 4.453, -8.179], [0.0, 0.011, -8.177], [-2.517, 3.572, -8.173], [-3.777, 4.454, -8.177], [3.777, 4.453, -8.173], [1.26, 4.452, -8.176], [2.519, 3.57, -8.176], [0.0, 3.571, -8.177], [-1.259, 5.345, -6.92], [1.257, 5.345, -6.919], [-0.002, 6.237, -6.921], [2.519, 2.676, -6.919], [-1.256, 1.784, -6.914], [-2.517, 2.672, -6.919], [1.259, 1.786, -6.916], [0.0, 2.678, -6.92], [-0.001, 0.005, -5.662], [1.257, 4.454, -5.662], [-1.259, 4.452, -5.662], [-2.517, 3.563, -5.662], [0.0, 3.565, -5.659], [2.516, 3.566, -5.661], [-3.776, 4.451, -5.66], [3.775, 4.451, -5.659], [0.001, 6.234, -4.407], [1.261, 5.345, -4.403], [-0.001, 2.674, -4.405], [2.516, 2.675, -4.405], [-2.515, 2.673, -4.404], [-1.259, 5.346, -4.403], [1.258, 1.786, -4.402], [-1.257, 1.784, -4.402], [-2.518, 3.561, -3.147], [1.259, 4.451, -3.147], [0.0, 0.0, -3.147], [-1.259, 4.451, -3.147], [0.0, 3.561, -3.147], [-1.259, 0.89, -3.147], [2.518, 3.561, -3.147], [1.259, 0.89, -3.147], [-1.259, 5.341, -1.888], [-2.518, 2.67, -1.888], [1.259, 1.78, -1.888], [0.0, 6.231, -1.888], [1.259, 5.341, -1.888], [0.0, 2.67, -1.888], [-1.259, 1.78, -1.888], [2.518, 2.67, -1.888], [0.0, 0.0, -0.629], [-1.259, 4.451, -0.629], [2.518, 3.561, -0.629], [1.259, 0.89, -0.629], [-2.518, 3.561, -0.629], [1.259, 4.451, -0.629], [0.0, 3.561, -0.629], [-1.259, 0.89, -0.629], [1.259, 1.78, 0.629], [0.0, 6.231, 0.629], [-1.259, 1.78, 0.629], [2.518, 2.67, 0.629], [-1.259, 5.341, 0.629], [-2.518, 2.67, 0.629], [1.259, 5.341, 0.629], [0.0, 2.67, 0.629], [2.518, 3.561, 1.888], [1.259, 0.89, 1.888], [0.0, 3.561, 1.888], [-1.259, 0.89, 1.888], [0.0, 0.0, 1.888], [-1.259, 4.451, 1.888], [-2.518, 3.561, 1.888], [1.259, 4.451, 1.888], [-1.259, 1.78, 3.147], [2.518, 2.67, 3.147], [1.259, 5.341, 3.147], [0.0, 2.67, 3.147], [1.259, 1.78, 3.147], [0.0, 6.231, 3.147], [-1.259, 5.341, 3.147], [-2.518, 2.67, 3.147], [0.006, 0.002, 4.405], [1.262, 4.455, 4.405], [-3.768, 4.45, 4.403], [-1.254, 4.451, 4.403], [2.517, 3.562, 4.402], [0.005, 3.562, 4.405], [-2.511, 3.556, 4.408], [3.779, 4.45, 4.402], [1.262, 1.778, 5.664], [2.521, 2.67, 5.662], [-0.003, 6.23, 5.66], [-1.258, 5.337, 5.665], [-0.002, 2.665, 5.66], [1.255, 5.342, 5.663], [-2.521, 2.668, 5.668], [-1.264, 1.775, 5.667], [-1.259, 4.444, 6.92], [1.259, 0.88, 6.92], [2.518, 3.556, 6.925], [0.001, 3.553, 6.924], [-2.515, 3.554, 6.928], [-0.003, 7.111, 6.926], [1.26, 4.451, 6.923], [3.778, 4.447, 6.926], [2.517, 2.666, 8.187], [-1.26, 5.339, 8.178], [0.001, 2.663, 8.188], [1.259, 1.776, 8.178], [-2.512, 2.662, 8.186], [-0.001, 6.224, 8.187], [-1.256, 1.775, 8.189], [1.26, 5.343, 8.184], [-0.004, 3.575, 9.419], [2.522, 3.573, 9.421], [1.259, 4.428, 9.412], [-3.778, 4.432, 9.414], [-1.262, 4.431, 9.407], [0.001, 0.011, 9.417], [-2.521, 3.576, 9.414], [3.78, 4.428, 9.42], [1.262, 1.46, 10.335], [2.531, 2.974, 10.337], [1.265, 5.019, 10.333], [-1.259, 5.024, 10.326], [-0.004, 2.981, 10.338], [-0.003, 6.541, 10.336], [-2.53, 2.979, 10.331], [-1.26, 1.464, 10.337], [1.846, 2.003, 13.461], [4.363, 3.782, 13.464], [2.242, 4.098, 13.549], [-0.276, 2.313, 13.55], [-3.596, 3.458, 13.742], [-1.08, 5.239, 13.744], [1.743, 2.086, 15.791], [4.263, 3.867, 15.792], [-1.126, 5.282, 15.856], [-3.643, 3.501, 15.856], [-1.475, 3.122, 15.983], [1.042, 4.902, 15.984], [-3.733, 3.631, 18.058], [-1.215, 5.412, 18.058], [-1.576, 3.268, 18.194], [0.942, 5.049, 18.194], [3.096, 4.687, 18.32], [0.578, 2.907, 18.32], [-1.656, 3.413, 20.394], [0.862, 5.194, 20.394], [0.498, 3.053, 20.523], [3.015, 4.833, 20.523], [0.138, 0.909, 20.658], [2.656, 2.69, 20.658]]}, "structure_relaxed_in_r2scan": {"lattice_angstrom": [[5.035, 3.561, 0.0], [-5.035, 3.561, 0.0], [1.393, -1.574, 38.561]], "species": ["Ta", "Ta", "C", "C", "Ta", "Ta", "Ta", "Ta", "Ta", "Ta", "C", "C", "H", "H", "H", "H", "H", "H", "H", "H", "C", "C", "C", "C", "C", "C", "C", "C", "C", "C", "C", "C", "C", "C", "C", "C", "C", "C", "C", "C", "C", "C", "C", "C", "C", "C", "C", "C", "C", "C", "C", "C", "C", "C", "C", "C", "C", "C", "C", "C", "C", "C", "C", "C", "C", "C", "C", "C", "C", "C", "C", "C", "C", "C", "C", "C", "C", "C", "C", "C", "C", "C", "C", "C", "C", "C", "C", "C", "C", "C", "C", "C", "C", "C", "C", "C", "C", "C", "C", "C", "C", "C", "C", "C", "C", "C", "C", "C", "C", "C", "C", "C", "C", "C", "C", "C", "C", "C", "C", "C", "C", "C", "C", "C", "C", "C", "C", "C", "C", "C", "C", "C", "C", "C", "C", "C", "C", "C", "C", "C", "C", "C", "C", "C", "C", "C", "C", "C", "H", "H", "H", "H", "H", "H", "H", "H", "C", "C", "Ta", "Ta", "Ta", "Ta", "Ta", "Ta", "C", "C", "Ta", "Ta", "Ta", "Ta", "C", "C", "Ta", "Ta", "Ta", "Ta", "C", "C", "Ta", "Ta"], "cartesian_positions_angstrom": [[-1.091, 4.778, -15.875], [-3.609, 2.997, -15.875], [-1.409, 2.634, -15.709], [1.109, 4.415, -15.71], [0.796, 2.279, -15.589], [3.314, 4.06, -15.589], [1.034, 4.479, -13.569], [-1.484, 2.7, -13.568], [0.281, 0.289, -13.353], [2.799, 2.069, -13.352], [0.651, 2.388, -13.285], [3.169, 4.169, -13.283], [-1.261, 1.207, -10.334], [-2.528, 3.239, -10.334], [-1.256, 4.773, -10.338], [1.263, 1.209, -10.334], [0.0, 6.802, -10.338], [1.258, 4.771, -10.333], [-0.004, 3.247, -10.333], [2.517, 3.248, -10.332], [-1.261, 5.361, -9.416], [-1.262, 1.8, -9.416], [-2.521, 2.654, -9.412], [-0.002, 6.212, -9.415], [1.257, 5.362, -9.412], [1.256, 1.801, -9.414], [2.515, 2.651, -9.414], [-0.003, 2.654, -9.416], [-1.259, 4.451, -8.184], [-0.0, 0.004, -8.186], [-2.518, 3.567, -8.183], [-3.778, 4.45, -8.184], [3.776, 4.448, -8.186], [1.258, 4.447, -8.184], [2.517, 3.565, -8.184], [-0.002, 3.563, -8.183], [-1.261, 5.342, -6.921], [1.259, 5.341, -6.922], [-0.001, 6.232, -6.922], [2.516, 2.672, -6.922], [-1.261, 1.78, -6.924], [-2.519, 2.674, -6.923], [1.258, 1.781, -6.922], [-0.002, 2.671, -6.921], [-0.002, 0.001, -5.663], [1.257, 4.45, -5.663], [-1.259, 4.452, -5.663], [-2.518, 3.561, -5.663], [-0.002, 3.56, -5.662], [2.517, 3.561, -5.663], [-3.777, 4.452, -5.663], [3.775, 4.453, -5.664], [-0.001, 6.23, -4.406], [1.258, 5.342, -4.405], [-0.001, 2.67, -4.405], [2.516, 2.67, -4.405], [-2.519, 2.67, -4.406], [-1.261, 5.342, -4.404], [1.257, 1.782, -4.404], [-1.259, 1.782, -4.404], [-2.518, 3.561, -3.147], [1.259, 4.451, -3.147], [0.0, 0.0, -3.147], [-1.259, 4.451, -3.147], [0.0, 3.561, -3.147], [-1.259, 0.89, -3.147], [2.518, 3.561, -3.147], [1.259, 0.89, -3.147], [-1.259, 5.341, -1.888], [-2.518, 2.67, -1.888], [1.259, 1.78, -1.888], [0.0, 6.231, -1.888], [1.259, 5.341, -1.888], [0.0, 2.67, -1.888], [-1.259, 1.78, -1.888], [2.518, 2.67, -1.888], [0.0, 0.0, -0.629], [-1.259, 4.451, -0.629], [2.518, 3.561, -0.629], [1.259, 0.89, -0.629], [-2.518, 3.561, -0.629], [1.259, 4.451, -0.629], [0.0, 3.561, -0.629], [-1.259, 0.89, -0.629], [1.259, 1.78, 0.629], [0.0, 6.231, 0.629], [-1.259, 1.78, 0.629], [2.518, 2.67, 0.629], [-1.259, 5.341, 0.629], [-2.518, 2.67, 0.629], [1.259, 5.341, 0.629], [0.0, 2.67, 0.629], [2.518, 3.561, 1.888], [1.259, 0.89, 1.888], [0.0, 3.561, 1.888], [-1.259, 0.89, 1.888], [0.0, 0.0, 1.888], [-1.259, 4.451, 1.888], [-2.518, 3.561, 1.888], [1.259, 4.451, 1.888], [-1.259, 1.78, 3.147], [2.518, 2.67, 3.147], [1.259, 5.341, 3.147], [0.0, 2.67, 3.147], [1.259, 1.78, 3.147], [0.0, 6.231, 3.147], [-1.259, 5.341, 3.147], [-2.518, 2.67, 3.147], [-0.003, 0.0, 4.407], [1.259, 4.449, 4.407], [-3.78, 4.45, 4.403], [-1.26, 4.45, 4.408], [2.518, 3.559, 4.406], [-0.001, 3.559, 4.407], [-2.52, 3.561, 4.407], [3.774, 4.451, 4.406], [1.258, 1.778, 5.664], [2.517, 2.669, 5.665], [-0.001, 6.23, 5.663], [-1.259, 5.342, 5.665], [-0.004, 2.667, 5.665], [1.256, 5.341, 5.665], [-2.52, 2.67, 5.665], [-1.262, 1.779, 5.665], [-1.263, 4.452, 6.924], [1.255, 0.891, 6.924], [2.514, 3.56, 6.923], [-0.005, 3.561, 6.92], [-2.521, 3.561, 6.923], [-0.004, 7.12, 6.92], [1.255, 4.45, 6.922], [3.774, 4.45, 6.924], [2.514, 2.667, 8.184], [-1.262, 5.345, 8.186], [-0.004, 2.668, 8.183], [1.254, 1.783, 8.187], [-2.518, 2.668, 8.185], [-0.002, 6.228, 8.182], [-1.261, 1.785, 8.182], [1.258, 5.344, 8.184], [-0.007, 3.579, 9.414], [2.514, 3.578, 9.418], [1.254, 4.432, 9.416], [-3.779, 4.432, 9.419], [-1.264, 4.432, 9.416], [-0.004, 0.015, 9.416], [-2.52, 3.577, 9.418], [3.773, 4.43, 9.408], [1.265, 1.461, 10.34], [2.515, 2.989, 10.34], [1.254, 5.028, 10.333], [-1.262, 5.019, 10.339], [-0.01, 2.995, 10.341], [-0.002, 6.54, 10.331], [-2.516, 2.985, 10.338], [-1.27, 1.462, 10.328], [1.871, 1.957, 13.394], [4.389, 3.738, 13.394], [2.241, 4.057, 13.462], [-0.277, 2.277, 13.464], [-3.547, 3.427, 13.679], [-1.03, 5.208, 13.679], [1.726, 2.067, 15.7], [4.243, 3.848, 15.7], [-1.104, 5.273, 15.821], [-3.622, 3.493, 15.821], [-1.422, 3.13, 15.987], [1.096, 4.91, 15.986], [-3.77, 3.628, 18.002], [-1.252, 5.408, 18.002], [-1.578, 3.275, 18.165], [0.94, 5.055, 18.165], [3.122, 4.701, 18.33], [0.605, 2.92, 18.33], [-1.724, 3.413, 20.344], [0.793, 5.193, 20.345], [0.458, 3.058, 20.51], [2.976, 4.839, 20.51], [0.132, 0.925, 20.672], [2.65, 2.706, 20.672]]}}], "notes_on_the_results": {"notes": ["at hole barriers under 0.59 eV the Fermi level is inside r²SCAN's own valence band, whose holes may hold the barrier up"]}, "run_times": ["structure search with the learned potential PET-MAD, 3 runs (176 to 255 atoms): 988 to 1,336 s each on 16 vCPUs (AMD EPYC).", "r²SCAN relaxation in our DFT code (180 atoms): 141 s on 16 vCPUs (AMD EPYC).", "r²SCAN single point in our DFT code (180 atoms): 553 s on 16 vCPUs (AMD EPYC)."]}